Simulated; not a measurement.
{"formula": "Y2TiO5", "space_group": "Pnma", "property": "shifts of the vibrations at Γ with pressure", "method": {"name": "harmonic modes at Γ, from force constants by perturbation theory in r²SCAN, in cells with 2% less and more volume, with the shape and atoms relaxed", "program": "The DFT code, with our own scripts for the modes and their slopes", "known_error": "In our tests on 14 insulators without moments, half of 62 measured slopes, all under 10 cm⁻¹ per GPa, were met within 0.4, and nine in ten within 1.1."}, "notes": ["A Grüneisen parameter is −d ln ν/d ln V, and a slope is that times the frequency over the bulk modulus, both at zero pressure and 0 K.", "In our tests, two codes' Grüneisen parameters differed by up to 0.15 for lines above 170 cm⁻¹, and mostly by up to 0.4 for those from 90 to 150, and none under 90 was compared. For a line near 90 cm⁻¹ that pressure softens fast, they were −5.9 and −4.4.", "Polar modes are taken at their transverse frequencies.", "The remaining notes are on the crystal's structure and ground state.", "In a wide-gap oxide of Ti, V, Nb, Ta, Mo or W, the gap in r²SCAN is typically 0 to 15% below the measured edge of absorption, by our tests."], "structure": {"cell": {"a": 10.34, "b": 3.687, "c": 11.242}, "sites": [["Y", "4c", 0.1158, 0.25, 0.2232], ["Y", "4c", 0.1363, 0.25, 0.5563], ["Ti", "4c", 0.1735, 0.25, 0.8809], ["O", "4c", 0.0063, 0.25, 0.846], ["O", "4c", 0.2248, 0.25, 0.0429], ["O", "4c", 0.256, 0.25, 0.7299], ["O", "4c", 0.2653, 0.25, 0.3836], ["O", "4c", 0.4944, 0.25, 0.1052]], "relaxed_in": "r²SCAN", "starting_structure": "a calculated one from the Materials Project"}, "values": {"highest_mode_slope_cm-1_per_GPa": 4.1, "highest_mode_gruneisen_parameter": 0.7, "least_gruneisen_parameter_of_modes_from_50_cm-1": -1.2, "modes": [{"frequency_cm-1": 87, "symmetry": "Ag", "allowed_in": "Raman", "gruneisen_parameter": 0.1, "slope_cm-1_per_GPa": 0.1, "kinetic_energy_and_motion": "Y 46%, O 27%, Ti 27%"}, {"frequency_cm-1": 96, "symmetry": "Ag", "allowed_in": "Raman", "gruneisen_parameter": 1.4, "slope_cm-1_per_GPa": 0.9, "kinetic_energy_and_motion": "Y 67%, O 22%"}, {"frequency_cm-1": 97, "symmetry": "B2g", "allowed_in": "Raman", "gruneisen_parameter": -1.2, "slope_cm-1_per_GPa": -0.8, "kinetic_energy_and_motion": "Y 56%, O 33%"}, {"frequency_cm-1": 104, "symmetry": "B3g", "allowed_in": "Raman", "gruneisen_parameter": 1.4, "slope_cm-1_per_GPa": 1.0, "kinetic_energy_and_motion": "Y 68%, O 19%"}, {"frequency_cm-1": 108, "symmetry": "B1g", "allowed_in": "Raman", "gruneisen_parameter": 0.4, "slope_cm-1_per_GPa": 0.3, "kinetic_energy_and_motion": "Y 54%, Ti 29%, O 17%"}, {"frequency_cm-1": 109, "symmetry": "Au", "allowed_in": "neither Raman nor infrared", "gruneisen_parameter": 0.9, "slope_cm-1_per_GPa": 0.6, "kinetic_energy_and_motion": "Y 81%"}, {"frequency_cm-1": 111, "symmetry": "B1u", "allowed_in": "infrared", "gruneisen_parameter": 0.9, "slope_cm-1_per_GPa": 0.7, "kinetic_energy_and_motion": "Y 74%, O 20%"}, {"frequency_cm-1": 131, "symmetry": "B3u", "allowed_in": "infrared", "gruneisen_parameter": 1.3, "slope_cm-1_per_GPa": 1.1, "kinetic_energy_and_motion": "Y 84%"}, {"frequency_cm-1": 135, "symmetry": "Au", "allowed_in": "neither Raman nor infrared", "gruneisen_parameter": 0.6, "slope_cm-1_per_GPa": 0.6, "kinetic_energy_and_motion": "Y 89%"}, {"frequency_cm-1": 138, "symmetry": "Ag", "allowed_in": "Raman", "gruneisen_parameter": 1.0, "slope_cm-1_per_GPa": 0.9, "kinetic_energy_and_motion": "Y 78%"}, {"frequency_cm-1": 140, "symmetry": "B1g", "allowed_in": "Raman", "gruneisen_parameter": 1.3, "slope_cm-1_per_GPa": 1.2, "kinetic_energy_and_motion": "Y 91%"}, {"frequency_cm-1": 140, "symmetry": "B2u", "allowed_in": "infrared", "gruneisen_parameter": 1.0, "slope_cm-1_per_GPa": 0.9, "kinetic_energy_and_motion": "Y 83%"}, {"frequency_cm-1": 141, "symmetry": "B3u", "allowed_in": "infrared", "gruneisen_parameter": 1.2, "slope_cm-1_per_GPa": 1.2, "kinetic_energy_and_motion": "Y 56%, O 24%, Ti 20%"}, {"frequency_cm-1": 144, "symmetry": "B1u", "allowed_in": "infrared", "gruneisen_parameter": -0.3, "slope_cm-1_per_GPa": -0.3, "kinetic_energy_and_motion": "Y 51%, O 39%"}, {"frequency_cm-1": 144, "symmetry": "B3g", "allowed_in": "Raman", "gruneisen_parameter": 0.9, "slope_cm-1_per_GPa": 0.9, "kinetic_energy_and_motion": "Y 75%"}, {"frequency_cm-1": 159, "symmetry": "B2g", "allowed_in": "Raman", "gruneisen_parameter": 1.1, "slope_cm-1_per_GPa": 1.1, "kinetic_energy_and_motion": "Y 70%, O 25%"}, {"frequency_cm-1": 165, "symmetry": "Au", "allowed_in": "neither Raman nor infrared", "gruneisen_parameter": 1.6, "slope_cm-1_per_GPa": 1.8, "kinetic_energy_and_motion": "Ti 76%, O 19%"}, {"frequency_cm-1": 171, "symmetry": "B3u", "allowed_in": "infrared", "gruneisen_parameter": 1.46, "slope_cm-1_per_GPa": 1.7, "kinetic_energy_and_motion": "Y 62%, O 31%"}, {"frequency_cm-1": 174, "symmetry": "B3g", "allowed_in": "Raman", "gruneisen_parameter": 1.79, "slope_cm-1_per_GPa": 2.1, "kinetic_energy_and_motion": "Ti 54%, Y 38%"}, {"frequency_cm-1": 179, "symmetry": "B2g", "allowed_in": "Raman", "gruneisen_parameter": 1.8, "slope_cm-1_per_GPa": 2.2, "kinetic_energy_and_motion": "Y 75%"}, {"frequency_cm-1": 188, "symmetry": "B2u", "allowed_in": "infrared", "gruneisen_parameter": 1.45, "slope_cm-1_per_GPa": 1.9, "kinetic_energy_and_motion": "Ti 58%, Y 36%"}, {"frequency_cm-1": 188, "symmetry": "Ag", "allowed_in": "Raman", "gruneisen_parameter": 0.69, "slope_cm-1_per_GPa": 0.9, "kinetic_energy_and_motion": "O 56%, Y 34%"}, {"frequency_cm-1": 193, "symmetry": "B1g", "allowed_in": "Raman", "gruneisen_parameter": 1.71, "slope_cm-1_per_GPa": 2.2, "kinetic_energy_and_motion": "Ti 51%, Y 44%"}, {"frequency_cm-1": 202, "symmetry": "B2g", "allowed_in": "Raman", "gruneisen_parameter": 1.56, "slope_cm-1_per_GPa": 2.1, "kinetic_energy_and_motion": "Y 70%, O 19%"}, {"frequency_cm-1": 205, "symmetry": "B1u", "allowed_in": "infrared", "gruneisen_parameter": 1.58, "slope_cm-1_per_GPa": 2.2, "kinetic_energy_and_motion": "Y 56%, O 42%"}, {"frequency_cm-1": 224, "symmetry": "B3u", "allowed_in": "infrared", "gruneisen_parameter": 2.25, "slope_cm-1_per_GPa": 3.4, "kinetic_energy_and_motion": "Y 62%, O 32%"}, {"frequency_cm-1": 227, "symmetry": "B1u", "allowed_in": "infrared", "gruneisen_parameter": 2.02, "slope_cm-1_per_GPa": 3.1, "kinetic_energy_and_motion": "Y 56%, O 41%"}, {"frequency_cm-1": 231, "symmetry": "Ag", "allowed_in": "Raman", "gruneisen_parameter": 2.49, "slope_cm-1_per_GPa": 3.9, "kinetic_energy_and_motion": "Y 61%, O 26%"}, {"frequency_cm-1": 239, "symmetry": "B2g", "allowed_in": "Raman", "gruneisen_parameter": 1.34, "slope_cm-1_per_GPa": 2.2, "kinetic_energy_and_motion": "O 69%, Y 23%"}, {"frequency_cm-1": 244, "symmetry": "B1u", "allowed_in": "infrared", "gruneisen_parameter": 1.07, "slope_cm-1_per_GPa": 1.8, "kinetic_energy_and_motion": "Y 45%, Ti 28%, O 27%"}, {"frequency_cm-1": 246, "symmetry": "Ag", "allowed_in": "Raman", "gruneisen_parameter": 2.35, "slope_cm-1_per_GPa": 3.9, "kinetic_energy_and_motion": "O 83%"}, {"frequency_cm-1": 252, "symmetry": "B2g", "allowed_in": "Raman", "gruneisen_parameter": 1.13, "slope_cm-1_per_GPa": 1.9, "kinetic_energy_and_motion": "Y 63%, O 22%"}, {"frequency_cm-1": 254, "symmetry": "B3u", "allowed_in": "infrared", "gruneisen_parameter": 1.83, "slope_cm-1_per_GPa": 3.2, "kinetic_energy_and_motion": "O 45%, Y 36%, Ti 19%"}, {"frequency_cm-1": 256, "symmetry": "B1u", "allowed_in": "infrared", "gruneisen_parameter": 1.66, "slope_cm-1_per_GPa": 2.9, "kinetic_energy_and_motion": "O 55%, Y 25%, Ti 19%"}, {"frequency_cm-1": 266, "symmetry": "B2g", "allowed_in": "Raman", "gruneisen_parameter": 1.52, "slope_cm-1_per_GPa": 2.8, "kinetic_energy_and_motion": "O 67%, Ti 29%"}, {"frequency_cm-1": 267, "symmetry": "B2u", "allowed_in": "infrared", "gruneisen_parameter": 2.43, "slope_cm-1_per_GPa": 4.4, "kinetic_energy_and_motion": "O 87%"}, {"frequency_cm-1": 269, "symmetry": "Au", "allowed_in": "neither Raman nor infrared", "gruneisen_parameter": 2.35, "slope_cm-1_per_GPa": 4.3, "kinetic_energy_and_motion": "O 86%"}, {"frequency_cm-1": 270, "symmetry": "Ag", "allowed_in": "Raman", "gruneisen_parameter": 2.02, "slope_cm-1_per_GPa": 3.7, "kinetic_energy_and_motion": "O 53%, Y 36%"}, {"frequency_cm-1": 278, "symmetry": "B3u", "allowed_in": "infrared", "gruneisen_parameter": 0.51, "slope_cm-1_per_GPa": 1.0, "kinetic_energy_and_motion": "O 61%, Ti 31%"}, {"frequency_cm-1": 290, "symmetry": "Ag", "allowed_in": "Raman", "gruneisen_parameter": 1.38, "slope_cm-1_per_GPa": 2.7, "kinetic_energy_and_motion": "Y 53%, O 38%"}, {"frequency_cm-1": 294, "symmetry": "B2g", "allowed_in": "Raman", "gruneisen_parameter": 1.73, "slope_cm-1_per_GPa": 3.5, "kinetic_energy_and_motion": "O 62%, Ti 23%"}, {"frequency_cm-1": 302, "symmetry": "B1g", "allowed_in": "Raman", "gruneisen_parameter": 1.99, "slope_cm-1_per_GPa": 4.1, "kinetic_energy_and_motion": "O 96%"}, {"frequency_cm-1": 302, "symmetry": "B3u", "allowed_in": "infrared", "gruneisen_parameter": 2.09, "slope_cm-1_per_GPa": 4.3, "kinetic_energy_and_motion": "O 92%"}, {"frequency_cm-1": 304, "symmetry": "B3g", "allowed_in": "Raman", "gruneisen_parameter": 2.16, "slope_cm-1_per_GPa": 4.5, "kinetic_energy_and_motion": "O 88%"}, {"frequency_cm-1": 315, "symmetry": "B3g", "allowed_in": "Raman", "gruneisen_parameter": 1.78, "slope_cm-1_per_GPa": 3.8, "kinetic_energy_and_motion": "O 90%"}, {"frequency_cm-1": 317, "symmetry": "Au", "allowed_in": "neither Raman nor infrared", "gruneisen_parameter": 1.93, "slope_cm-1_per_GPa": 4.2, "kinetic_energy_and_motion": "O 88%"}, {"frequency_cm-1": 318, "symmetry": "B2u", "allowed_in": "infrared", "gruneisen_parameter": 1.88, "slope_cm-1_per_GPa": 4.1, "kinetic_energy_and_motion": "O 96%"}, {"frequency_cm-1": 320, "symmetry": "B1u", "allowed_in": "infrared", "gruneisen_parameter": 1.76, "slope_cm-1_per_GPa": 3.8, "kinetic_energy_and_motion": "O 85%"}, {"frequency_cm-1": 326, "symmetry": "B1u", "allowed_in": "infrared", "gruneisen_parameter": 1.72, "slope_cm-1_per_GPa": 3.8, "kinetic_energy_and_motion": "O 92%"}, {"frequency_cm-1": 330, "symmetry": "B1g", "allowed_in": "Raman", "gruneisen_parameter": 1.53, "slope_cm-1_per_GPa": 3.4, "kinetic_energy_and_motion": "O 94%"}, {"frequency_cm-1": 337, "symmetry": "B2u", "allowed_in": "infrared", "gruneisen_parameter": 1.94, "slope_cm-1_per_GPa": 4.5, "kinetic_energy_and_motion": "O 80%"}, {"frequency_cm-1": 343, "symmetry": "B3u", "allowed_in": "infrared", "gruneisen_parameter": 1.01, "slope_cm-1_per_GPa": 2.4, "kinetic_energy_and_motion": "O 86%"}, {"frequency_cm-1": 358, "symmetry": "B3g", "allowed_in": "Raman", "gruneisen_parameter": 1.58, "slope_cm-1_per_GPa": 3.8, "kinetic_energy_and_motion": "O 89%"}, {"frequency_cm-1": 359, "symmetry": "B3u", "allowed_in": "infrared", "gruneisen_parameter": 1.0, "slope_cm-1_per_GPa": 2.4, "kinetic_energy_and_motion": "O 81%"}, {"frequency_cm-1": 370, "symmetry": "Au", "allowed_in": "neither Raman nor infrared", "gruneisen_parameter": 1.9, "slope_cm-1_per_GPa": 4.8, "kinetic_energy_and_motion": "O 90%"}, {"frequency_cm-1": 377, "symmetry": "B1g", "allowed_in": "Raman", "gruneisen_parameter": 1.83, "slope_cm-1_per_GPa": 4.7, "kinetic_energy_and_motion": "O 91%"}, {"frequency_cm-1": 383, "symmetry": "Ag", "allowed_in": "Raman", "gruneisen_parameter": 1.11, "slope_cm-1_per_GPa": 2.9, "kinetic_energy_and_motion": "O 97%"}, {"frequency_cm-1": 384, "symmetry": "B2g", "allowed_in": "Raman", "gruneisen_parameter": 1.17, "slope_cm-1_per_GPa": 3.0, "kinetic_energy_and_motion": "O 96%"}, {"frequency_cm-1": 392, "symmetry": "Ag", "allowed_in": "Raman", "gruneisen_parameter": 1.18, "slope_cm-1_per_GPa": 3.1, "kinetic_energy_and_motion": "O 95%"}, {"frequency_cm-1": 394, "symmetry": "B2g", "allowed_in": "Raman", "gruneisen_parameter": 1.24, "slope_cm-1_per_GPa": 3.3, "kinetic_energy_and_motion": "O 84%"}, {"frequency_cm-1": 395, "symmetry": "B1u", "allowed_in": "infrared", "gruneisen_parameter": 1.42, "slope_cm-1_per_GPa": 3.8, "kinetic_energy_and_motion": "O 75%, Ti 21%"}, {"frequency_cm-1": 401, "symmetry": "B3u", "allowed_in": "infrared", "gruneisen_parameter": 1.54, "slope_cm-1_per_GPa": 4.2, "kinetic_energy_and_motion": "O 90%"}, {"frequency_cm-1": 432, "symmetry": "B1g", "allowed_in": "Raman", "gruneisen_parameter": 1.05, "slope_cm-1_per_GPa": 3.1, "kinetic_energy_and_motion": "O 96%"}, {"frequency_cm-1": 435, "symmetry": "Au", "allowed_in": "neither Raman nor infrared", "gruneisen_parameter": 1.04, "slope_cm-1_per_GPa": 3.1, "kinetic_energy_and_motion": "O 96%"}, {"frequency_cm-1": 452, "symmetry": "B2g", "allowed_in": "Raman", "gruneisen_parameter": 1.04, "slope_cm-1_per_GPa": 3.2, "kinetic_energy_and_motion": "O 86%"}, {"frequency_cm-1": 458, "symmetry": "Ag", "allowed_in": "Raman", "gruneisen_parameter": 0.55, "slope_cm-1_per_GPa": 1.7, "kinetic_energy_and_motion": "O 68%, Ti 31%"}, {"frequency_cm-1": 458, "symmetry": "B1u", "allowed_in": "infrared", "gruneisen_parameter": 0.47, "slope_cm-1_per_GPa": 1.5, "kinetic_energy_and_motion": "O 60%, Ti 39%"}, {"frequency_cm-1": 469, "symmetry": "B2u", "allowed_in": "infrared", "gruneisen_parameter": 1.0, "slope_cm-1_per_GPa": 3.2, "kinetic_energy_and_motion": "O 98%"}, {"frequency_cm-1": 470, "symmetry": "B3g", "allowed_in": "Raman", "gruneisen_parameter": 1.0, "slope_cm-1_per_GPa": 3.2, "kinetic_energy_and_motion": "O 98%"}, {"frequency_cm-1": 477, "symmetry": "Ag", "allowed_in": "Raman", "gruneisen_parameter": 0.86, "slope_cm-1_per_GPa": 2.8, "kinetic_energy_and_motion": "O 89%"}, {"frequency_cm-1": 478, "symmetry": "B1u", "allowed_in": "infrared", "gruneisen_parameter": 0.77, "slope_cm-1_per_GPa": 2.5, "kinetic_energy_and_motion": "O 88%"}, {"frequency_cm-1": 486, "symmetry": "B2g", "allowed_in": "Raman", "gruneisen_parameter": 1.15, "slope_cm-1_per_GPa": 3.8, "kinetic_energy_and_motion": "O 92%"}, {"frequency_cm-1": 495, "symmetry": "B3u", "allowed_in": "infrared", "gruneisen_parameter": 0.69, "slope_cm-1_per_GPa": 2.3, "kinetic_energy_and_motion": "O 86%"}, {"frequency_cm-1": 508, "symmetry": "Ag", "allowed_in": "Raman", "gruneisen_parameter": 1.13, "slope_cm-1_per_GPa": 3.9, "kinetic_energy_and_motion": "O 86%"}, {"frequency_cm-1": 516, "symmetry": "B1u", "allowed_in": "infrared", "gruneisen_parameter": 1.01, "slope_cm-1_per_GPa": 3.6, "kinetic_energy_and_motion": "O 94%"}, {"frequency_cm-1": 519, "symmetry": "B2g", "allowed_in": "Raman", "gruneisen_parameter": 1.11, "slope_cm-1_per_GPa": 3.9, "kinetic_energy_and_motion": "O 94%"}, {"frequency_cm-1": 548, "symmetry": "B3u", "allowed_in": "infrared", "gruneisen_parameter": 1.05, "slope_cm-1_per_GPa": 3.9, "kinetic_energy_and_motion": "O 93%"}, {"frequency_cm-1": 567, "symmetry": "Ag", "allowed_in": "Raman", "gruneisen_parameter": 1.47, "slope_cm-1_per_GPa": 5.7, "kinetic_energy_and_motion": "O 83%, Ti 17%; stretches Ti–O"}, {"frequency_cm-1": 567, "symmetry": "B1u", "allowed_in": "infrared", "gruneisen_parameter": 1.47, "slope_cm-1_per_GPa": 5.7, "kinetic_energy_and_motion": "O 83%, Ti 17%; stretches Ti–O"}, {"frequency_cm-1": 608, "symmetry": "B3g", "allowed_in": "Raman", "gruneisen_parameter": 1.45, "slope_cm-1_per_GPa": 6.0, "kinetic_energy_and_motion": "O 97%; stretches Ti–O"}, {"frequency_cm-1": 608, "symmetry": "B2u", "allowed_in": "infrared", "gruneisen_parameter": 1.45, "slope_cm-1_per_GPa": 6.0, "kinetic_energy_and_motion": "O 97%; stretches Ti–O"}, {"frequency_cm-1": 614, "symmetry": "B1g", "allowed_in": "Raman", "gruneisen_parameter": 1.4, "slope_cm-1_per_GPa": 5.9, "kinetic_energy_and_motion": "O 97%; stretches Ti–O"}, {"frequency_cm-1": 614, "symmetry": "Au", "allowed_in": "neither Raman nor infrared", "gruneisen_parameter": 1.4, "slope_cm-1_per_GPa": 5.9, "kinetic_energy_and_motion": "O 97%; stretches Ti–O"}, {"frequency_cm-1": 623, "symmetry": "B3u", "allowed_in": "infrared", "gruneisen_parameter": 1.06, "slope_cm-1_per_GPa": 4.5, "kinetic_energy_and_motion": "O 77%, Ti 22%; stretches Ti–O"}, {"frequency_cm-1": 670, "symmetry": "B2g", "allowed_in": "Raman", "gruneisen_parameter": 0.95, "slope_cm-1_per_GPa": 4.3, "kinetic_energy_and_motion": "O 82%; stretches Ti–O"}, {"frequency_cm-1": 672, "symmetry": "Ag", "allowed_in": "Raman", "gruneisen_parameter": 1.08, "slope_cm-1_per_GPa": 5.0, "kinetic_energy_and_motion": "O 81%, Ti 18%; stretches Ti–O"}, {"frequency_cm-1": 698, "symmetry": "B1u", "allowed_in": "infrared", "gruneisen_parameter": 1.01, "slope_cm-1_per_GPa": 4.8, "kinetic_energy_and_motion": "O 97%; stretches Ti–O"}, {"frequency_cm-1": 716, "symmetry": "B2g", "allowed_in": "Raman", "gruneisen_parameter": 1.01, "slope_cm-1_per_GPa": 5.0, "kinetic_energy_and_motion": "O 79%, Ti 19%; stretches Ti–O"}, {"frequency_cm-1": 717, "symmetry": "B3u", "allowed_in": "infrared", "gruneisen_parameter": 1.02, "slope_cm-1_per_GPa": 5.0, "kinetic_energy_and_motion": "O 84%; stretches Ti–O"}, {"frequency_cm-1": 798, "symmetry": "Ag", "allowed_in": "Raman", "gruneisen_parameter": 0.73, "slope_cm-1_per_GPa": 4.0, "kinetic_energy_and_motion": "O 82%, Ti 17%; stretches Ti–O"}, {"frequency_cm-1": 825, "symmetry": "B3u", "allowed_in": "infrared", "gruneisen_parameter": 0.77, "slope_cm-1_per_GPa": 4.3, "kinetic_energy_and_motion": "O 77%, Ti 22%; stretches Ti–O"}, {"frequency_cm-1": 837, "symmetry": "B2g", "allowed_in": "Raman", "gruneisen_parameter": 0.67, "slope_cm-1_per_GPa": 3.8, "kinetic_energy_and_motion": "O 77%, Ti 23%; stretches Ti–O"}, {"frequency_cm-1": 861, "symmetry": "B1u", "allowed_in": "infrared", "gruneisen_parameter": 0.7, "slope_cm-1_per_GPa": 4.1, "kinetic_energy_and_motion": "O 75%, Ti 24%; stretches Ti–O"}], "bulk_modulus_GPa": 147, "percent_change_of_axes_for_1_percent_of_volume": {"a": 0.42, "b": 0.28, "c": 0.3}}, "ground_state": {"method": "r²SCAN", "program": "dft", "energy_above_hull_meV_per_atom": 0, "magnetic_order": "none"}, "notes_on_the_results": {"notes": ["A separate calculation of its harmonic spectrum, by frozen waves, found no imaginary mode at its own wavevectors."]}, "run_times": {"this_property": ["r²SCAN relaxation in a fixed cell, 6 runs (32 atoms, 90 k-points): from 25 s (4 steps) to 51 s (5 steps) on 16 vCPUs (AMD EPYC), summing to 3.2 min.", "r²SCAN DFPT Γ-point phonons with their ground state, 3 runs (32 atoms, 24 k-points): 70 to 90 s each on 16 vCPUs (AMD EPYC), summing to 4.0 min.", "Together these used 1.9 vCPU-hours."]}}